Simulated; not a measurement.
{"formula": "ZnInGaSe4", "space_group": "I-4", "property": "lattice thermal conductivity", "of": {"temperature_K": 300}, "method": {"name": "the phonons' Boltzmann equation with three-phonon, four-phonon and isotope scattering, and wave-like tunnelling between branches, on forces from r²SCAN+rVV10", "program": "The DFT code, phono3py 4.13 and FourPhonon 1.3, with our own scripts for the force constants", "known_error": "In our test of r²SCAN near 300 K on 44 crystals that are bonded in three dimensions, it lay typically 13% above single crystals' measured values and 50% above polycrystals', and one in ten was off by a factor of 2."}, "notes": ["In and Ga are ordered here on sites with like surroundings, over which a real sample may mix them at random. The conductivity is the ordered model's. Scattering by disorder is left out, so the disordered alloy's may be several times lower, above all where it mixes unlike masses.", "The conductivity is a mean over directions, for the perfect lattice as it is at 0 K, whether or not that survives to this temperature.", "The force constants were fitted to the forces in 206 randomly displaced supercells, with Born charges found by perturbation theory with r²SCAN.", "The strongest bonds set the cubic forces' share, which says little of a loosely held atom.", "The carriers' medians are weighted by the heat that each mode carries, and that of the free path needn't be the product of the other two. These medians follow whichever modes still carry the heat, so more scattering can raise them.", "Branches are counted from the lowest at each wavevector.", "The phonons' mesh has 1,690 wavevectors, and a listed mode's share of the heat is that of all its equivalent wavevectors together. The modes nearest Γ also stand for the longer waves that the mesh misses, so their shares, and those of the lowest frequencies, depend on the mesh.", "Tunnelling between branches is in the conductivity, and is left out of the shares of the heat and of the medians.", "The grains' walls are taken to scatter every phonon. The values by axis within one grain include tunnelling.", "Wavevectors q are in the reciprocal axes of the conventional cell.", "The remaining notes are on the crystal's structure and ground state.", "The gap in r²SCAN+rVV10 is typically 20 to 30% too narrow, by our tests."], "structure": {"cell": {"a": 5.556, "c": 11.401}, "sites": [["Zn", "2a", 0, 0, 0], ["In", "2c", 0, 0.5, 0.25], ["Ga", "2b", 0, 0, 0.5], ["Se", "8g", 0.2193, 0.2733, 0.6261]], "relaxed_in": "r²SCAN+rVV10", "starting_structure": "a calculated one, made by putting other elements into a structure from the Materials Project or the Crystallography Open Database and relaxing it with the learned potential PET-OMat"}, "values": {"conductivity_W_per_m_K": 6.3, "conductivity_by_axis_W_per_m_K": {"a": 6.3, "b": 6.3, "c": 6.2}, "isotopically_pure_conductivity_W_per_m_K": 6.4, "conductivity_in_100_nm_grains_W_per_m_K": 3.4, "conductivity_by_axis_within_one_100_nm_grain_W_per_m_K": {"a": 3.6, "b": 3.6, "c": 3.0}, "frequency_below_which_heat_is_carried_in_100_nm_grains_cm-1": {"50%": 46, "90%": 86}, "percent_of_heat_by_the_lowest_three_branches_in_100_nm_grains": 73, "lattice_thermal_diffusivity_mm2_per_s": 4.0, "isochoric_heat_capacity_MJ_per_m3_K": 1.56, "heat_carriers": {"median_free_path_nm": 83, "median_speed_km_per_s": 1.9, "median_lifetime_ps": 40, "percent_of_heat_capacity_that_carries_half_the_heat": 1.3}, "frequency_below_which_heat_is_carried_cm-1": {"50%": 37, "90%": 75}, "percent_of_heat_by_frequency_cm-1": {"0 to 20": 19, "20 to 30": 19, "30 to 40": 18, "40 to 50": 16, "50 to 60": 8, "60 to 70": 6, "70 to 80": 4, "80 to 90": 3, "over 90": 5}, "percent_of_heat_by_branch": {"1": 33, "2": 27, "3": 25, "4": 3, "5": 4, "6": 3, "7 to 21": 5}, "modes_that_carry_the_most_heat": [{"branch": 3, "at": "q = (1/13, 0, 1/5)", "equivalent_wavevectors": 8, "frequency_cm-1": 27, "speed_km_per_s": 3.5, "lifetime_ps": 78, "percent_of_heat": 3.0}, {"branch": 3, "at": "q = (1/13, 0, 0)", "equivalent_wavevectors": 4, "frequency_cm-1": 16, "speed_km_per_s": 3.4, "lifetime_ps": 170, "percent_of_heat": 2.9}, {"branch": 1, "at": "q = (1/13, 0, 1/5)", "equivalent_wavevectors": 8, "frequency_cm-1": 13, "speed_km_per_s": 1.8, "lifetime_ps": 230, "percent_of_heat": 2.3}, {"branch": 1, "at": "q = (1/13, 0, 0)", "equivalent_wavevectors": 4, "frequency_cm-1": 11, "speed_km_per_s": 2.3, "lifetime_ps": 280, "percent_of_heat": 2.1}, {"branch": 3, "at": "q = (0, 0, 1/5)", "equivalent_wavevectors": 2, "frequency_cm-1": 20, "speed_km_per_s": 3.4, "lifetime_ps": 160, "percent_of_heat": 1.9}, {"branch": 2, "at": "q = (1/13, 0, 0)", "equivalent_wavevectors": 4, "frequency_cm-1": 12, "speed_km_per_s": 2.6, "lifetime_ps": 200, "percent_of_heat": 1.9}, {"branch": 3, "at": "q = (1/13, 1/13, 1/5)", "equivalent_wavevectors": 8, "frequency_cm-1": 35, "speed_km_per_s": 3.8, "lifetime_ps": 41, "percent_of_heat": 1.5}, {"branch": 1, "at": "q = (1/13, 1/13, 1/5)", "equivalent_wavevectors": 8, "frequency_cm-1": 16, "speed_km_per_s": 1.9, "lifetime_ps": 150, "percent_of_heat": 1.4}], "heat_capacity_weighted_anharmonic_linewidth_percent_of_frequency": 0.8, "cubic_forces_at_classical_thermal_displacements_percent_of_harmonic": 19, "four_phonon_percent_of_heat_carrying_phonons_scattering": 8, "tunnelling_percent_of_conductivity": 1}, "ground_state": {"method": "r²SCAN+rVV10", "program": "dft", "energy_above_hull_meV_per_atom": 3, "magnetic_order": "none"}, "notes_on_the_results": {"notes": ["The conductivity would be 10% higher without four-phonon scattering, and unchanged in the relaxation-time approximation.", "Our own correction for the longest sound waves, which phono3py's mesh samples poorly, gives 10% of the conductivity.", "By the fitted force constants, the lowest optical mode at Γ is 73 cm⁻¹, moving the atoms mostly perpendicular to c, with 44% of its kinetic energy on Se, 28% on In and 21% on Zn; and the lowest mode of the waves that double the cell, at q = (1/2, 1/2, 0), is 40 cm⁻¹, with 46% of its kinetic energy on Se, 35% on In and 10% on Zn. Under 40 cm⁻¹ the fit can be off by tens of cm⁻¹, and can hide a weak instability. A mode can be low because its atoms are heavy, so these shares needn't show which atom is held most loosely.", "A separate calculation of its harmonic spectrum, by frozen waves, found no imaginary mode at its own wavevectors."]}, "run_times": {"this_property": ["Drawing of randomly displaced supercells: 1 s on 4 vCPUs (AMD EPYC).", "r²SCAN+rVV10 single point, 184 runs: from 7 s (35 atoms, 6 k-points) to 26 s (35 atoms, 24 k-points) on 16 vCPUs (AMD EPYC), summing to 33 min.", "r²SCAN+rVV10 single point, 26 runs: from 16 s (21 atoms, 9 k-points) to 25 s (28 atoms, 9 k-points) on 4 vCPUs (AMD EPYC), summing to 8.4 min.", "r²SCAN DFPT permittivity and Born charges with their ground state (7 atoms, 75 k-points, 6×6×6 k-mesh for the density and further k-points of its own for the field's response): 24 s on 16 vCPUs (AMD EPYC).", "phono3py and FourPhonon, phonon Boltzmann transport with three-phonon scattering and randomly sampled four-phonon processes, after a fit of force constants to given forces (7 atoms, 1,690 three-phonon q-points): 4.5 min on 16 vCPUs (AMD EPYC).", "Together these used 11 vCPU-hours."]}}